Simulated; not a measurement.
{"reaction": "[NbO(OH)₃(H₂O)₂] + H₃PO₄ ⇌ [NbO(H₂PO₄)(OH)₂(H₂O)₂] + H₂O", "what": "Exchange of hydroxide, oxide or water for H₃PO₄, to give Nb(V) with 1 × phosphate, at a net charge of 0", "ligand": {"name": "phosphate", "as_a_neutral_molecule": "H₃PO₄", "SMILES_without_its_movable_protons,_and_with_its_donors_numbered": "[O-:1]P([O-:2])([O-:3])=[O:4]"}, "about": "An equilibrium in water at 25 °C and infinite dilution, of the sort that decides what wet etches, cleans and polishes dissolve and keep in solution. A complex here has one central atom, and is given in its lowest form found, with whatever number of bound waters that has. Ions and ligands are crossed to fill series, so many of these species would really precipitate, polymerise or react further, or form too slowly to be seen, and none of that is considered.", "series": ["Exchange of hydroxide, oxide or water for H₃PO₄, to give M(V) with 1 × phosphate, at a net charge of 0", "Exchange of hydroxide, oxide or water for L, with a charge of 0, to give Nb(V) with 1 × L, at a net charge of 0", "Exchange of hydroxide, oxide or water for H₃PO₄, to give Nb(V) with n × phosphate, at a net charge of 0", "Exchange of hydroxide, oxide or water for H₃PO₄, to give Nb(V) with 1 × phosphate, at a net charge of q"], "method": {"solvent": "There are two models of the water, both inside a continuum. The fuller one gives each solute 12 explicit outer waters, beyond any that are bound to its centre. The other has no outer waters. The continuum has no hydrogen bonds, and hydrates small or highly charged ions too weakly, so without outer waters a reaction that neutralises charge is often too favourable by many powers of ten.", "structures": "The learned potential OrbMol-v2, with a cheap continuum and corrections from DFT, searched the number of bound waters, the donors, the protons' places, the shape and the conformation. The lowest forms were then relaxed in B3LYP-D4 by PySCF, in C-PCM water with SMD's radii, with def2-SVP on H to F, def2-TZVP on heavier atoms (less the main groups' f functions), and diffuse functions on N, chalcogens and halogens. They were ranked by their free energy in ωB97M-V, the main method, less 8 kJ/mol for each bound water, which is our estimate of its gain from outer waters. The lowest was given outer waters, as were any close second and any likely form with one or two more bound waters, which may last only among outer ones. The lowest of those was then taken, by that method and the potential's vibrations, or by DFT's own where those were in doubt. It's used in every method. The model with no outer waters uses the form from which that cluster was begun, which needn't be its own lowest. Except under its clusters, a species is described below as it is with no outer waters.", "outer_waters": "The learned potential searched about 250 arrangements of the outer waters on that form, and B3LYP-D4 relaxed the whole of the likeliest cluster in which the solute keeps its protons and ligands. Its vibrations are from one-sided differences of DFT's forces, less the potential's estimate of their anharmonic error. A solute X has the chemical potential of X(H₂O)₁₂, less that of (H₂O)₁₂ at a twelfth of the liquid's concentration. One minimum so stands for the liquid's many arrangements. Bound waters may come off as it relaxes, which leaves more than 12 outer ones, and those further ones are subtracted at water's own chemical potential. The solute's conformation isn't searched again among the waters, so it may keep an inner hydrogen bond that they would really open. A free ligand, or an ion with only water's ligands, usually has the mean of two or three independent searches. Any CCSD(T) value with outer waters is ωB97M-V's, plus what CCSD(T) changes in the reaction without them, in which each proton is for this counted as H₃O⁺ less H₂O. There is none if a species has another form among the waters.", "free_energies": "All methods share the terms for nuclear motion: a rigid rotor with B3LYP-D4's unscaled harmonic vibrations, from differences of its forces, with Grimme's free-rotor entropy for modes under about 100 cm⁻¹. Small imaginary wavenumbers, which waters' nearly free turns often give, count as real. The terms include the spin's multiplicity and the symmetry number, which for a complex and its clusters is that of its donors on the nearest ideal polyhedron, halved if it's chiral and its ligand isn't. A linear complex has the whole molecule's, if that is larger. Other forms, conformers and orbital degeneracy aren't counted. Solutes are at 1 mol/L, and water is the pure liquid.", "stand_ins": "So it searched again, with a closed-shell element standing in for the centre, for the outer waters of [NbO(OH)₃(H₂O)₂], and for the outer waters of [NbO(H₂PO₄)(OH)₂(H₂O)₂]. DFT relaxed both results with the real element, and the second was taken if it was clearly lower or a new form.", "energies": "Final energies are single points by PySCF, in the def2-TZVPD basis with density fitting, in SMD's continuum of water at 25 °C, with SMD18's radii for Br and I and at least 2 Å for each metal. Elements past Kr have def2's scalar-relativistic core potentials, and there is no other relativity, no spin–orbit coupling and no counterpoise correction. The second continuum is C-PCM, with 1.2 times the van der Waals radii (1.32 Å for H, and at least 2.4 Å for metals) and no surface tensions. The values in a vacuum are on the same structures. There most ions with two or more negative charges don't bind their last electrons, which only the basis holds in. CCSD(T) is a composite estimate of its basis limit in a vacuum, with ωB97M-V's solvation energy added: Hartree–Fock in quadruple zeta, MP2's correlation extrapolated from triple and quadruple zeta (both by PySCF), and Psi4's DLPNO-CCSD(T) less its local MP2 in triple zeta, with its normal cut-offs, but for a tight one on pairs and looser ones on triples. The bases are jun-cc-pV(n+d)Z for H, B to F and Al to Cl, cc-pwCVnZ for the d block, and aug-cc-pwCVnZ less its highest diffuse shell for the heavier p block, with core potentials from Cu on. The d block's outer cores and the heavier p block's d shells are correlated, and other cores are frozen. On 14 small reactions of ours, the local approximation was 0.014 eV (0.6% of their mean size) from canonical CCSD(T) on average, and at most 0.04 eV (3%), and bound every complex a little too weakly. The local approximation can err more for a metal's oxo ions than for other species. On seven such reactions it was within 0.04 eV of canonical CCSD(T) for four, and off by 1.0, 2.2 and 2.3 powers of ten for the rest, the last being for HMnO₄'s pKa with no outer waters, which it puts at −2.0 against the canonical −4.3 (about 50% off).", "water": "With outer waters, a water molecule's chemical potential is the step from (H₂O)₁₂ to (H₂O)₁₃, by the means of about 16 searches of each. Without them, it's that of one molecule in the continuum, at 55.34 mol/L.", "properties": "Charges, spins and Wiberg's bond orders are of ωB97M-V's orbitals in SMD, in intrinsic atomic orbitals that are built on the free atoms' Hartree–Fock orbitals. The frontier levels are that calculation's too, where the lowest empty one is often a diffuse state, and the dipole is about the centre of mass.", "tests": "Of 464 species that were searched again with twice the starts, 13 came out over 14 kJ/mol lower with outer waters, which is 2.5 powers of ten in a constant, and 13 as much higher. The largest fall was 25 kJ/mol. Of 925 searches of outer waters on ions that had several, 1 ended over 25 kJ/mol above their middle one, or the lower of two. Such a stray is left out, but wouldn't be noticed in a complex with a ligand, which nearly always has only one. In 189 reactions with no outer waters, ωB97M-V/def2-QZVPPD was 2.9 kJ/mol from the main method on average (4.2% of their free energies' mean size). In 189 reactions with no outer waters, ωB97M-V by Psi4 was 0.9 kJ/mol from the main method on average (1.3% of their free energies' mean size).", "runs": "The runs below include those on rival forms, whose warnings needn't apply to the forms that are used."}, "results": [{"model": "with 12 outer waters", "equation": "[NbO(OH)₃(H₂O)₂] + H₃PO₄ ⇌ [NbO(H₂PO₄)(OH)₂(H₂O)₂] + H₂O", "known_error": "We found too few measured constants of this sort to check it. As a rough guide, this is the check of our binding constants. Against 553 binding constants that were measured, or follow from measured constants, ωB97M-V's values with 12 outer waters were 2.5 powers of ten off on average (50% of their mean size), with a mean error of +1.8.", "scatter": "Independent searches of one solute's outer waters scatter by about 6 kJ/mol, which here is a standard deviation of about 1.4 in the value.", "log₁₀ K of exchange": {"ωB97M-V": 4.8, "PBE0-D3(BJ)": 3.3, "r²SCAN-D4": 2.4, "CCSD(T)": 5.3}, "agreement": "The 4 methods agree in sign, and span 2.9, or 60% of ωB97M-V's value. They share the structures and the model of the water, whose errors aren't in that spread."}, {"model": "with no outer waters", "equation": "[NbO(OH)₃(H₂O)₂] + H₃PO₄ ⇌ [NbO(H₂PO₄)(OH)₂(H₂O)₂] + H₂O", "known_error": "We found too few measured constants of this sort to check it. As a rough guide, this is the check of our binding constants. Against 553 binding constants that were measured, or follow from measured constants, ωB97M-V's values with no outer waters were 9.3 powers of ten off on average (185% of their mean size), with a mean error of +9.3.", "log₁₀ K of exchange": {"ωB97M-V": 6.6, "PBE0-D3(BJ)": 6.9, "r²SCAN-D4": 6.3, "LC-ωPBE-D3(BJ)": 7.3, "CCSD(T)": 7.2}, "agreement": "The 5 methods agree in sign, and span 1.0, or 15% of ωB97M-V's value. They share the structures and the model of the water, whose errors aren't in that spread.", "in_another_continuum": {"ωB97M-V in C-PCM": 5.8}}], "free_energy's_parts_kJ_per_mol": {"ωB97M-V energy in a vacuum": -73.6, "ωB97M-V SMD solvation": 7.0, "B3LYP-D4 nuclear motion, with spin and symmetry": 28.9, "total with no outer waters": -37.6, "ωB97M-V change to the model with outer waters": 10.5, "total with 12 outer waters": -27.2}, "species": [{"species": "[NbO(OH)₃(H₂O)₂]", "spin": "singlet", "coordination_number": 6, "shape": "distorted octahedral", "opposite_each_other": ["H₂O and O", "H₂O and OH"], "bonds_to_the_centre": [{"donor": "O", "B3LYP-D4_lengths_Å": [1.738], "ωB97M-V_bond_orders": [1.81]}, {"donor": "OH", "B3LYP-D4_lengths_Å": [1.953, 1.971, 1.981], "ωB97M-V_bond_orders": [0.82, 0.78, 0.74]}, {"donor": "H₂O", "B3LYP-D4_lengths_Å": [2.306, 2.452], "ωB97M-V_bond_orders": [0.26, 0.17]}], "ωB97M-V_charges_e": {"Nb": 1.81, "OH, on average": -0.46, "O": -0.71, "H₂O, on average": 0.14}, "most_positive_proton": {"on": "O", "ωB97M-V_charge_e": 0.436, "B3LYP-D4_bond_length_Å": 0.971}, "ωB97M-V_levels_eV": {"highest filled": -10.739, "lowest empty": 0.61}, "ωB97M-V_dipole_D": 14.26, "ωB97M-V_SMD_solvation_energy_kJ_per_mol": -180.0, "CCSD_T1_diagnostic": 0.0206, "B3LYP-D4_zero_point_energy_kJ_per_mol": 235.9, "symmetry_number": 1, "searched": {"relaxations by the learned potential": 264, "constitutions ranked by DFT": 18, "forms that DFT began to relax": 6}, "other_forms": [{"form": "[NbO(OH)₃(H₂O)]", "spin": "singlet", "shape": "trigonal bipyramidal", "donors": {"O": 1, "OH": 3, "H₂O": 1}, "free_energy_above_it_with_no_outer_waters_kJ_per_mol": {"ωB97M-V": -0.7, "PBE0-D3(BJ)": -6.0, "r²SCAN-D4": 1.4, "LC-ωPBE-D3(BJ)": -3.2}}, {"form": "[NbO(OH)₃]", "spin": "singlet", "shape": "tetrahedral", "donors": {"OH": 3, "O": 1}, "free_energy_above_it_with_no_outer_waters_kJ_per_mol": {"ωB97M-V": -1.9, "PBE0-D3(BJ)": -12.2, "r²SCAN-D4": 1.2, "LC-ωPBE-D3(BJ)": -9.0}}], "forms_compared_with_outer_waters": {"about": "Each is from its own search, and as DFT left it. Their free energies are by ωB97M-V and the learned potential's vibrations, and are unsure by about 10 kJ/mol. ", "forms": [{"form": "[NbO(OH)₃(H₂O)₂]", "spin": "singlet", "shape": "octahedral", "donors": {"OH": 3, "O": 1, "H₂O": 2}, "free_energy_kJ_per_mol": 0}, {"form": "[NbO(OH)₃(H₂O)]", "spin": "singlet", "shape": "trigonal bipyramidal", "donors": {"OH": 3, "O": 1, "H₂O": 1}, "free_energy_kJ_per_mol": 29}]}, "its_clusters_with_outer_waters": [{"hydrogen_bonds_given_to_the_outer_waters": 7, "hydrogen_bonds_taken_from_them": 5, "ωB97M-V_charge_on_them_e": 0.13, "B3LYP-D4_bonds_to_the_centre_Å": {"O": [1.759], "OH": [1.932, 1.984, 1.989], "H₂O": [2.206, 2.498]}, "ωB97M-V_chemical_potential_less_that_with_no_outer_waters_kJ_per_mol": -8.4}, {"hydrogen_bonds_given_to_the_outer_waters": 7, "hydrogen_bonds_taken_from_them": 6, "ωB97M-V_charge_on_them_e": 0.07, "B3LYP-D4_bonds_to_the_centre_Å": {"O": [1.76], "OH": [1.939, 1.961, 2.013], "H₂O": [2.227, 2.421]}, "ωB97M-V_chemical_potential_less_that_with_no_outer_waters_kJ_per_mol": 0.2}]}, {"species": "H₃PO₄", "spin": "singlet", "the_ligands'_movable_protons_are_on": {"phosphoryl O": 3}, "most_positive_proton": {"on": "O", "ωB97M-V_charge_e": 0.447, "B3LYP-D4_bond_length_Å": 0.974}, "ωB97M-V_most_negative_donor's_charge_e": -1.07, "ωB97M-V_levels_eV": {"highest filled": -11.411, "lowest empty": 0.732}, "ωB97M-V_dipole_D": 5.22, "ωB97M-V_SMD_solvation_energy_kJ_per_mol": -77.8, "CCSD_T1_diagnostic": 0.0125, "B3LYP-D4_zero_point_energy_kJ_per_mol": 125.3, "symmetry_number": 1, "searched": {"relaxations by the learned potential": 176, "constitutions ranked by DFT": 1, "forms that DFT began to relax": 5}, "its_clusters_with_outer_waters": [{"hydrogen_bonds_given_to_the_outer_waters": 3, "hydrogen_bonds_taken_from_them": 3, "ωB97M-V_charge_on_them_e": 0.23, "ωB97M-V_chemical_potential_less_that_with_no_outer_waters_kJ_per_mol": -22.8}, {"hydrogen_bonds_given_to_the_outer_waters": 3, "hydrogen_bonds_taken_from_them": 5, "ωB97M-V_charge_on_them_e": 0.2, "ωB97M-V_chemical_potential_less_that_with_no_outer_waters_kJ_per_mol": -31.6}, {"hydrogen_bonds_given_to_the_outer_waters": 3, "hydrogen_bonds_taken_from_them": 4, "ωB97M-V_charge_on_them_e": 0.23, "ωB97M-V_chemical_potential_less_that_with_no_outer_waters_kJ_per_mol": -32.0}]}, {"species": "[NbO(H₂PO₄)(OH)₂(H₂O)₂]", "spin": "singlet", "coordination_number": 6, "shape": "distorted octahedral", "opposite_each_other": ["H₂O and O", "H₂O and OH", "OH and phosphoryl O of H₂PO₄"], "bonds_to_the_centre": [{"donor": "phosphoryl O of H₂PO₄", "B3LYP-D4_lengths_Å": [2.081], "ωB97M-V_bond_orders": [0.48]}, {"donor": "O", "B3LYP-D4_lengths_Å": [1.729], "ωB97M-V_bond_orders": [1.86]}, {"donor": "OH", "B3LYP-D4_lengths_Å": [1.929, 1.96], "ωB97M-V_bond_orders": [0.91, 0.8]}, {"donor": "H₂O", "B3LYP-D4_lengths_Å": [2.238, 2.451], "ωB97M-V_bond_orders": [0.3, 0.17]}], "ωB97M-V_charges_e": {"Nb": 1.83, "H₂PO₄": -0.68, "OH, on average": -0.39, "H₂O, on average": 0.14, "O": -0.66}, "the_ligands'_movable_protons_are_on": {"phosphoryl O": 2}, "most_positive_proton": {"on": "O", "ωB97M-V_charge_e": 0.448, "B3LYP-D4_bond_length_Å": 0.972}, "ωB97M-V_levels_eV": {"highest filled": -11.018, "lowest empty": 0.534}, "ωB97M-V_dipole_D": 17.43, "ωB97M-V_SMD_solvation_energy_kJ_per_mol": -220.0, "CCSD_T1_diagnostic": 0.0189, "B3LYP-D4_zero_point_energy_kJ_per_mol": 308.4, "symmetry_number": 0.5, "searched": {"relaxations by the learned potential": 660, "constitutions ranked by DFT": 89, "forms that DFT began to relax": 19}, "other_forms": [{"form": "[NbO(H₂PO₄)(OH)₂(H₂O)]", "spin": "singlet", "shape": "octahedral", "donors": {"phosphoryl O of H₂PO₄": 2, "H₂O": 1, "OH": 2, "O": 1}, "the_ligands'_movable_protons_are_on": {"phosphoryl O": 2}, "free_energy_above_it_with_no_outer_waters_kJ_per_mol": {"ωB97M-V": 13.1, "PBE0-D3(BJ)": 13.4, "r²SCAN-D4": 15.1, "LC-ωPBE-D3(BJ)": 12.3}}], "B3LYP-D4_harmonic_wavenumbers_cm⁻¹": "50 84 86 98 123 135 157 167 181 186 213 222 226 240 244 263 276 330 364 380 383 386 439 456 471 484 526 565 584 609 656 690 723 742 824 884 934 1003 1044 1154 1249 1559 1593 3328 3606 3732 3755 3761 3784 3805 3809", "B3LYP-D4_atoms_Å": "Nb 0.000 0.000 0.000; O 1.176 -0.191 1.706; P 2.673 -0.149 2.036; O 3.106 -0.694 3.339; O 3.439 -0.880 0.851; O 2.999 1.420 1.884; O 1.594 -0.287 -1.104; O -1.288 0.860 1.616; O 0.948 2.256 0.143; O -0.693 -1.584 -0.019; O -1.193 0.917 -1.207; H 3.909 1.682 2.104; H 1.723 2.268 0.740; H -1.140 1.872 -1.374; H 0.349 2.942 0.475; H -1.889 1.589 1.388; H 2.017 0.495 -1.496; H 2.952 -0.776 -0.008; H -0.850 1.102 2.450", "its_clusters_with_outer_waters": [{"hydrogen_bonds_given_to_the_outer_waters": 5, "hydrogen_bonds_taken_from_them": 5, "ωB97M-V_charge_on_them_e": 0.24, "B3LYP-D4_bonds_to_the_centre_Å": {"phosphoryl O of H₂PO₄": [2.085], "O": [1.753], "OH": [1.907, 1.977], "H₂O": [2.161, 2.398]}, "ωB97M-V_chemical_potential_less_that_with_no_outer_waters_kJ_per_mol": -31.4}], "the_first_cluster's_B3LYP-D4_atoms_Å": "Nb 0.000 0.000 0.000; O 1.218 0.355 1.654; P 2.679 0.758 1.883; O 3.170 0.622 3.286; O 3.558 -0.156 0.923; O 2.790 2.238 1.350; O 1.659 -0.363 -1.012; O -1.339 1.029 1.349; O 0.630 2.271 -0.442; O -0.483 -1.634 0.415; O -1.213 0.354 -1.428; H 3.490 2.860 1.797; H 1.363 2.559 0.139; H -1.460 1.197 -1.910; H -0.087 2.947 -0.363; H -2.173 1.458 1.009; H 1.954 0.322 -1.634; H 3.048 -0.364 0.092; H -0.946 1.672 2.016; O 1.649 2.473 4.748; H 2.119 3.331 4.679; H 2.244 1.818 4.321; O -1.477 3.996 -0.404; H -1.451 4.933 -0.161; H -2.239 3.597 0.078; O 2.931 4.971 4.435; H 3.415 5.330 5.195; H 2.338 5.686 4.154; O -4.583 1.505 -1.723; H -4.388 0.533 -1.671; H -5.517 1.590 -1.967; O -0.434 2.835 3.030; H 0.317 2.663 3.659; H -1.159 3.161 3.582; O -2.132 2.518 -2.677; H -3.067 2.286 -2.486; H -1.911 3.210 -2.017; O -3.592 -1.017 -1.478; H -2.709 -0.576 -1.525; H -3.648 -1.282 -0.532; O 4.485 3.759 2.476; H 5.016 3.112 3.005; H 3.973 4.266 3.147; O -1.658 -3.320 -1.574; H -2.423 -2.743 -1.751; H -1.168 -2.822 -0.887; O -3.477 2.403 0.575; H -3.988 2.103 -0.221; H -4.126 2.555 1.279; O -3.224 -1.816 1.185; H -2.256 -1.790 1.025; H -3.383 -1.101 1.819; O 5.638 1.681 3.853; H 5.724 1.812 4.809; H 4.778 1.211 3.732"}], "run_times": ["a search by a learned potential (OrbMol-v2, with a cheap continuum), with single points by B3LYP-D4 in C-PCM water in PySCF, 3 runs (3 to 17 atoms): 18 to 141 s each on 8 vCPUs (AMD EPYC).", "relaxation of the likeliest forms by B3LYP-D4 in C-PCM water, in PySCF, 4 runs (14 to 22 atoms): 191 to 562 s each on 8 vCPUs (AMD EPYC, Intel Xeon).", "a search by a learned potential (OrbMol-v2, with a cheap continuum), with single points and forces by B3LYP-D4 in C-PCM water in PySCF (17 atoms): 160 s on 8 vCPUs (Intel Xeon).", "relaxation of the likeliest forms by B3LYP-D4 in C-PCM water, in PySCF, 2 runs (3 to 8 atoms): 17 to 136 s each on 4 vCPUs (AMD EPYC).", "vibrations by B3LYP-D4 in C-PCM water, in PySCF, 4 runs (3 to 11 atoms): 5 to 225 s each on 4 vCPUs (AMD EPYC).", "def2-TZVPD single points in PySCF, in four functionals in SMD water, and in ωB97M-V also in C-PCM and a vacuum, 15 runs (3 to 19 atoms): 11 to 820 s each on 4 vCPUs (AMD EPYC, Intel Xeon).", "vibrations by B3LYP-D4 in C-PCM water, in PySCF, 3 runs (14 to 19 atoms): 190 to 583 s each on 16 vCPUs (AMD EPYC).", "a search for forms with more bound waters by a learned potential (OrbMol-v2, with a cheap continuum), with single points by B3LYP-D4 in C-PCM water in PySCF, 2 runs (17 to 22 atoms): 50 to 64 s each on 8 vCPUs (AMD EPYC).", "a search of outer waters by a learned potential (OrbMol-v2, with a cheap continuum), 8 runs (44 to 55 atoms): 322 to 1,132 s each on 32 vCPUs (AMD EPYC, Intel Xeon).", "relaxation with outer waters by B3LYP-D4 in C-PCM water, in PySCF, 13 runs (44 to 55 atoms): 398 to 1,958 s each on 16 vCPUs (AMD EPYC, Intel Xeon).", "a search of outer waters by a learned potential (OrbMol-v2, with a cheap continuum), with a closed-shell stand-in for the centre, 5 runs (44 to 55 atoms): 892 to 1,581 s each on 32 vCPUs (AMD EPYC, Intel Xeon).", "def2-TZVPD single points in PySCF, in three functionals in SMD water, 7 runs (44 to 50 atoms): 518 to 1,120 s each on 16 vCPUs (AMD EPYC, Intel Xeon).", "vibrations with outer waters by B3LYP-D4 in C-PCM water, in PySCF, 10 runs (44 to 55 atoms): 1,294 to 1,900 s each on 32 vCPUs (AMD EPYC, Intel Xeon).", "a search by a learned potential (OrbMol-v2, with a cheap continuum), with single points by B3LYP-D4 in C-PCM water in PySCF (22 atoms): 378 s on 16 vCPUs (AMD EPYC).", "a search by a learned potential (OrbMol-v2, with a cheap continuum), with single points and forces by B3LYP-D4 in C-PCM water in PySCF, 2 runs (22 atoms): 401 to 511 s each on 16 vCPUs (AMD EPYC).", "def2-TZVPD single points in PySCF, in three functionals in SMD water (55 atoms): 866 s on 32 vCPUs (AMD EPYC)."]}